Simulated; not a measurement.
{"formula": "Ti4V2Mo", "space_group": "R-3m", "property": "magnetic moments under pressure", "method": {"name": "r²SCAN, from cells of slightly less and more volume with the shape and atoms relaxed, at 0 K", "program": "dft", "known_error": "In our tests of r²SCAN on three strongly magnetic metals, the net moment's fall with pressure was within 12% of the measured one in two of them, but three times too small in YFe₂, and in 29 crystals whose d ln m/d ln V was 1 or more, another meta-GGA found no magnetic order in half, and typically differed by a factor of two in the rest."}, "notes": ["The remaining notes are on the crystal's structure and ground state.", "r²SCAN can give a metal moments that are too large, or that the real one lacks, and can choose the wrong order."], "structure": {"cell": {"a": 4.37, "c": 20.333}, "sites": [["Ti", "6c", 0, 0, 0.2896], ["Ti", "6c", 0, 0, 0.4332], ["V", "6c", 0, 0, 0.1449], ["Mo", "3a", 0, 0, 0]], "relaxed_in": "r²SCAN", "starting_structure": "a calculated one from the Alexandria database"}, "values": {"log_moment_slope_with_log_volume": 1.93, "hydrostatic_bulk_modulus_GPa": 128}, "ground_state": {"method": "r²SCAN", "program": "dft", "energy_above_hull_meV_per_atom": 28, "magnetic_order": "antiferromagnetic"}, "notes_on_the_results": {"notes": ["With 2% less and more volume (steps of 0.02 in ln V), and the shape and atoms relaxed, in the same magnetic order, the pressure changes by +2.65 and −2.45 GPa, which is a bulk modulus of 128 GPa. Each 1% of volume changes a by 0.29% and c by 0.41%.", "The integral of the spin density's size, which is 0.91 μB per atom, changes by −3.91% when squeezed and by +3.81% when stretched, so d ln m/d ln V is 1.93."]}, "run_times": {"this_property": ["r²SCAN relaxation in a fixed cell, 7 runs (7 atoms, 864 k-points, spin-polarised): from 39 s (2 steps) to 93 s (4 steps) on 16 vCPUs (Intel Xeon), summing to 6.2 min."]}}